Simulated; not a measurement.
{"series": "Gases through graphene with a divacancy whose 4 rim atoms are replaced by O", "what_changes": "the gas", "about": "These values are gathered from the members' own records, and the series may have further members that aren't given here. A pair of members is compared in the methods that have both. The methods disagree on it if two put it in opposite orders, each by more than any stated margin, and it's otherwise too close to tell if one is within that margin. Signs are counted likewise. A percentage is null where the mean size is within the margin. Agreement between methods doesn't show that they're right.", "quantities": [{"quantity": "the highest saddle on the lowest way through that was found, over the free gas and the empty sheet (negative where it's no barrier to a molecule that comes from the gas), in eV", "methods_and_checks": ["Plane-wave PAW DFT in VASP 6.6.1, on a neutral, free-standing sheet. r²SCAN+rVV10 (in TaS₂ and NbS₂, rev-vdW-DF2) relaxed the minima and paths, which the learned potential PET-MAD-S 1.6 proposed, and the other functionals are single points at its structures. Energies are static, with no zero-point terms. This kind missed four of its five marks against measurements, in r²SCAN+rVV10, one of them only for want of two rates. The barriers out of bilayer silica's cage for Ar, Kr and Xe are 1% under, 11% over and 22% over those that we infer from release temperatures on Ru (Zhong et al., Adv. Funct. Mater. 29, 1806583), so their rise from Ar to Xe is 57% too steep. Ten wells on graphene are 19% deeper in all than values scaled from graphite's, and neon's twice as deep. Three wells' heights are within 4%. Of twelve measured limits on rates through perfect sheets, ten are met, and for two we have no rate. We found no measured barrier for a known vacancy, boundary or hole, so those are unchecked. The search can miss a lower path or minimum. Eight random cases were searched again, harder and from another seed: seven gave the same within 2 meV, and one a top 16% higher. In cells 1.8 times as large, three cases on graphene and h-BN had tops and wells within 7%. The other functionals are at the main one's lattice constant, so part of their spread is strain. In graphene and h-BN, RPBE gains about 0.8 eV for each Å by which the sheet's bonds lengthen in all, which can be most of a low barrier, and rev-vdW-DF2 a third of that. On the chalcogenides that turns the relaxations' noise into up to 0.01 eV, or all of helium's well. "], "members": [{"member": "H₂", "r²SCAN+rVV10": 2.14, "HSE06+D3(BJ)": 2.1, "rev-vdW-DF2": 2.16, "RPBE+D3(0)": 2.18}, {"member": "He", "r²SCAN+rVV10": 1.29, "HSE06+D3(BJ)": 1.25, "rev-vdW-DF2": 1.39, "RPBE+D3(0)": 1.53}, {"member": "H₂O", "r²SCAN+rVV10": 4.07, "HSE06+D3(BJ)": 4.27, "rev-vdW-DF2": 4.0, "RPBE+D3(0)": 4.15}, {"member": "HF", "r²SCAN+rVV10": 3.04, "HSE06+D3(BJ)": 3.22, "rev-vdW-DF2": 3.06, "RPBE+D3(0)": 3.3}, {"member": "Ne", "r²SCAN+rVV10": 2.59, "HSE06+D3(BJ)": 2.75, "rev-vdW-DF2": 2.69, "RPBE+D3(0)": 2.92}, {"member": "N₂", "r²SCAN+rVV10": 4.64, "HSE06+D3(BJ)": 4.83, "rev-vdW-DF2": 4.49, "RPBE+D3(0)": 4.71}, {"member": "O₂", "note": "The search met a minimum in which the gas has bonded to the sheet, 0.41 eV over the free gas in r²SCAN+rVV10, which includes any change in the sheet's own form. The barrier to that wasn't calculated. The finer k-mesh moved r²SCAN+rVV10's bonded minimum by 0.07 eV (16%), so it probably depends on the cell's size too.", "r²SCAN+rVV10": 3.78, "HSE06+D3(BJ)": 4.05, "rev-vdW-DF2": 3.74, "RPBE+D3(0)": 4.1}, {"member": "Ar", "r²SCAN+rVV10": 5.73, "HSE06+D3(BJ)": 5.91, "rev-vdW-DF2": 5.49, "RPBE+D3(0)": 5.77}], "agreement": {"margin": 0.05, "all methods": {"on_each_member's_sign": {"agree": 8, "disagree": 0}, "on_each_pair's_order": {"agree": 27, "disagree": 0, "too_close_to_tell": 1}}, "HSE06+D3(BJ) against r²SCAN+rVV10": {"on_each_member's_sign": {"agree": 8, "disagree": 0}, "on_each_pair's_order": {"agree": 28, "disagree": 0}, "mean_difference": 0.137, "mean_absolute_difference_as_percent_of_the_mean_size": 4.6, "mean_absolute_difference_in_changes_between_members_as_percent_of_their_mean_size": 7.1}, "rev-vdW-DF2 against r²SCAN+rVV10": {"on_each_member's_sign": {"agree": 8, "disagree": 0}, "on_each_pair's_order": {"agree": 28, "disagree": 0}, "mean_difference": -0.0325, "mean_absolute_difference_as_percent_of_the_mean_size": 2.7, "mean_absolute_difference_in_changes_between_members_as_percent_of_their_mean_size": 8.1}, "RPBE+D3(0) against r²SCAN+rVV10": {"on_each_member's_sign": {"agree": 8, "disagree": 0}, "on_each_pair's_order": {"agree": 27, "disagree": 0, "too_close_to_tell": 1}, "mean_difference": 0.172, "mean_absolute_difference_as_percent_of_the_mean_size": 5.1, "mean_absolute_difference_in_changes_between_members_as_percent_of_their_mean_size": 8.5}}}, {"quantity": "the lowest unbonded minimum that was found at the opening before any hump of the way through, from above, over the free gas and the empty sheet (negative where it binds), in eV", "methods_and_checks": ["Plane-wave PAW DFT in VASP 6.6.1, on a neutral, free-standing sheet. r²SCAN+rVV10 (in TaS₂ and NbS₂, rev-vdW-DF2) relaxed the minima and paths, which the learned potential PET-MAD-S 1.6 proposed, and the other functionals are single points at its structures. Energies are static, with no zero-point terms. This kind missed four of its five marks against measurements, in r²SCAN+rVV10, one of them only for want of two rates. The barriers out of bilayer silica's cage for Ar, Kr and Xe are 1% under, 11% over and 22% over those that we infer from release temperatures on Ru (Zhong et al., Adv. Funct. Mater. 29, 1806583), so their rise from Ar to Xe is 57% too steep. Ten wells on graphene are 19% deeper in all than values scaled from graphite's, and neon's twice as deep. Three wells' heights are within 4%. Of twelve measured limits on rates through perfect sheets, ten are met, and for two we have no rate. We found no measured barrier for a known vacancy, boundary or hole, so those are unchecked. The search can miss a lower path or minimum. Eight random cases were searched again, harder and from another seed: seven gave the same within 2 meV, and one a top 16% higher. In cells 1.8 times as large, three cases on graphene and h-BN had tops and wells within 7%. The other functionals are at the main one's lattice constant, so part of their spread is strain. In graphene and h-BN, RPBE gains about 0.8 eV for each Å by which the sheet's bonds lengthen in all, which can be most of a low barrier, and rev-vdW-DF2 a third of that. On the chalcogenides that turns the relaxations' noise into up to 0.01 eV, or all of helium's well. "], "members": [{"member": "H₂", "r²SCAN+rVV10": -0.066, "HSE06+D3(BJ)": -0.073, "rev-vdW-DF2": -0.073, "RPBE+D3(0)": -0.078}, {"member": "He", "r²SCAN+rVV10": -0.02, "HSE06+D3(BJ)": -0.023, "rev-vdW-DF2": -0.028, "RPBE+D3(0)": -0.033}, {"member": "H₂O", "r²SCAN+rVV10": -0.282, "HSE06+D3(BJ)": -0.212, "rev-vdW-DF2": -0.227, "RPBE+D3(0)": -0.221}, {"member": "HF", "r²SCAN+rVV10": -0.36, "HSE06+D3(BJ)": -0.28, "rev-vdW-DF2": -0.3, "RPBE+D3(0)": -0.28}, {"member": "Ne", "r²SCAN+rVV10": -0.075, "HSE06+D3(BJ)": -0.032, "rev-vdW-DF2": -0.045, "RPBE+D3(0)": -0.036}, {"member": "N₂", "r²SCAN+rVV10": -0.148, "HSE06+D3(BJ)": -0.131, "rev-vdW-DF2": -0.14, "RPBE+D3(0)": -0.123}, {"member": "O₂", "r²SCAN+rVV10": -0.146, "HSE06+D3(BJ)": -0.072, "rev-vdW-DF2": -0.165, "RPBE+D3(0)": -0.131}, {"member": "Ar", "r²SCAN+rVV10": -0.124, "HSE06+D3(BJ)": -0.105, "rev-vdW-DF2": -0.111, "RPBE+D3(0)": -0.088}], "agreement": {"margin": 0.02, "all methods": {"on_each_member's_sign": {"agree": 7, "disagree": 0, "too_close_to_tell": 1}, "on_each_pair's_order": {"agree": 22, "disagree": 2, "too_close_to_tell": 4}}, "HSE06+D3(BJ) against r²SCAN+rVV10": {"on_each_member's_sign": {"agree": 7, "disagree": 0, "too_close_to_tell": 1}, "on_each_pair's_order": {"agree": 23, "disagree": 1, "too_close_to_tell": 4}, "mean_difference": 0.0366, "mean_absolute_difference_as_percent_of_the_mean_size": 25.6, "mean_absolute_difference_in_changes_between_members_as_percent_of_their_mean_size": 31.8}, "rev-vdW-DF2 against r²SCAN+rVV10": {"on_each_member's_sign": {"agree": 7, "disagree": 0, "too_close_to_tell": 1}, "on_each_pair's_order": {"agree": 25, "disagree": 0, "too_close_to_tell": 3}, "mean_difference": 0.0165, "mean_absolute_difference_as_percent_of_the_mean_size": 16.4, "mean_absolute_difference_in_changes_between_members_as_percent_of_their_mean_size": 26.6}, "RPBE+D3(0) against r²SCAN+rVV10": {"on_each_member's_sign": {"agree": 7, "disagree": 0, "too_close_to_tell": 1}, "on_each_pair's_order": {"agree": 24, "disagree": 0, "too_close_to_tell": 4}, "mean_difference": 0.0289, "mean_absolute_difference_as_percent_of_the_mean_size": 23.0, "mean_absolute_difference_in_changes_between_members_as_percent_of_their_mean_size": 29.7}}}]}